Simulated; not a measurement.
{"title": "Selective deposition: the packing of a layer of EtOH [ethanol] on bare Ru(0001)", "series": [{"series": "Selective deposition: a layer of EtOH [ethanol] on each surface", "what_changes": "the surface"}, {"series": "Selective deposition: a layer of each inhibitor on bare Ru(0001)", "what_changes": "the inhibitor"}], "layer": "a layer of C₂H₅O from EtOH, held by O–Ru bonds", "equation": "EtOH → C₂H₅O* + ½ H₂", "notation": "A star marks what is bound to the surface.", "method": {"slab": "The slab was cut from the bulk crystal, with 4 atomic layers. The lowest 2 are held at the bulk's places. Its pattern was then repeated in a wider cell. For this record DFT relaxed all but the 50 held atoms of the slab's 100 (Ru₁₀₀), in a periodic cell of 13.49 by 13.49 Å at 120° (1.57 nm²) that is 25 Å high.", "dft": "Plane-wave PAW DFT, with a cutoff of 540 eV (around which the plane waves fade out), a 2×2 mesh of k-points shifted from Γ by 0.5 and 0.5 of a step, Gaussian smearing of 0.2 eV and a dipole correction. Each gas is one molecule in a box, at the same cutoff. Structures were converged on r²SCAN+rVV10's own forces, nearly always to 0.04 eV/Å, and to 0.1 unless a doubt says otherwise, by our optimiser, in which a learned potential only chooses the next point. Each energy is then a single point with a search for lower electronic states, magnetic ones included. The values in optB88-vdW, rev-vdW-DF2 and RPBE are such single points on r²SCAN+rVV10's structures, and not those methods' own minima or saddles. RPBE has no dispersion term, so can put a state that dispersion binds, as it does a large adsorbed molecule, far too high.", "form": "Its form is the product of a first reaction on the clean face: scission of its O–H bond. Our rule on r²SCAN+rVV10's rates picked it as the likeliest to last, of the forms that were calculated. The hydrogen that it leaves on the face is taken to go as H₂, with no barrier calculated. The fragment may well go on to lose more, which this layer leaves out.", "search": "Molecules were added one at a time, from 981 starts in all, which the potential PET-MAD (PET-MAD-S 1.6, learned from r²SCAN without spin), with D3(BJ) added, relaxed and ranked. The molecules could change their sites, and evenly spaced starts were tried too. The best were also annealed from 450 K with a second learned potential. At each listed coverage DFT took a few steps from the best few of each search, and relaxed the lowest. A lower packing may exist.", "lower_forms": "In r²SCAN+rVV10, the search for a precursor's reactions on this layer found the layer with a hole 0.14 eV lower. In r²SCAN+rVV10, the search for a molecule's loss from this layer found the cell with 9 molecules 0.04 eV lower. DFT relaxed each such form, in which molecules or protons have moved. The energies below are the lowest forms', but the structures, their other properties and the run times are the first search's. RPBE wasn't run on all those forms, so some energies lack it."}, "known_errors": ["This method's transition states missed our check against measurements: r²SCAN+rVV10 put 18 of 19, mostly of small molecules on silicon and metals, lower against the gas than experiments do, and was off by 0.38 eV on average (76% of their mean size, or 3.7 decades in a rate at 250 °C), and rev-vdW-DF2 by 0.30 eV (59%). A second check judged r²SCAN+rVV10's mean errors by pass marks that we fixed beforehand. Its measurements are mostly of small molecules, and its desorptions mostly of weakly bound ones, near 200 K. The 55 free-energy barriers to desorption from metals were 22% off, mostly too high, which passes, but is no better than guessing one value for all (rev-vdW-DF2 was 30% off, mostly too low, and misses). Without Au and Ag r²SCAN+rVV10's error is 32%, which would miss. The 31 on bare oxides and graphite were 18% off, which passes (rev-vdW-DF2 was 29% off, and misses). The 20 prefactors of desorption were 1.5 decades off, mostly too high, which only just passes, but is no better than guessing one value for all. The 16 free-energy barriers to a first reaction on metals were 26% off, mostly too low, which misses (rev-vdW-DF2 was 26% off, mostly too low, and misses). The 14 free-energy barriers to a layer's decomposition on metals were 51% off, mostly too high, which misses, and is no better than guessing one value for all (rev-vdW-DF2 was 50% off, and misses). The worst was four times too high, in a perfect layer that left its fragments no free site, and 3 more layers gave no value. The 10 chances that a precursor reacts at a collision were 4.2 decades off, too high in 8, which misses, and is no better than guessing one value for all (rev-vdW-DF2 was 4.0 decades off, too high in 8, and misses). About half of those references are our estimates from the dose that saturates a face, whereas the calculation is for its best site. The 12 chances that H₂ or CH₄ reacts at a collision with a metal were 1.6 decades off, too high in 12, which passes (rev-vdW-DF2 was 1.0 decades off, too high in 10, and passes). The 43 full layers' densities were 27% off, which misses. On metals the outcome was right for 42 of 43 molecules that react on heating, and 18 of 27 that leave whole, which misses. Another 5 of its slowest cases hadn't ended. No rate was checked for a precursor of Mo, Ru or Hf, on a native oxide, or for any precursor on a layer.", "Of 30 random early layers that were searched again, twice as hard and from another seed, 28 (nine on conductors) were compared in r²SCAN+rVV10, as the other two had since been given another form. The full layer's count changed in 10 (36%), by one molecule in seven and by two in three, so its density is rough. At the same coverage the mean energy of adding moved by 0.05 eV on average (4% of its mean size), either way. The first molecule's moved by over 0.1 eV in five, and by 0.69 eV (32%) at most.", "Every molecule takes one form, that of the first on the clean face, and counts only if it lies about as close to the face as that. Later reactions, such as further bonds to the face or cross-links, are left out, as are the barriers to adding each molecule. The cell holds a whole number of molecules, so the density comes in steps of 0.63 per nm². A real layer has disorder and gaps that so small a cell can't show.", "Energies are electronic ones, extrapolated to no smearing, with no zero-point, thermal or entropy terms and no spin–orbit coupling. They hold for this slab and coverage, and the slab's size wasn't varied for this case.", "These are calculated steps on ideal slabs, and no forecast of whether or where a film grows, even where the methods agree. A rule that we built on such steps called 22 of 50 published cases of selective deposition rightly (44%), where always saying “no selectivity” gets 25."], "coverages": {"about": "An energy of adding is the equation's, for each molecule that was added since the row before, and is negative where that is favourable. Heights are those of each molecule's top atom above the clean face's four highest heavy atoms. The hidden share and the widest opening (a circle's diameter) are of the molecules' van der Waals spheres, seen from straight above. The spacing is the mean distance to the nearest molecule's foot. Charges are Bader's, for each molecule's largest fragment. All but the energies are r²SCAN+rVV10's.", "in_order": [{"molecules": 0, "per_nm2": 0.0, "dipole_e_Å": 0.04, "work_function_eV": 5.14}, {"molecules": 1, "per_nm2": 0.6, "energy_of_adding_eV": {"r²SCAN+rVV10": -1.15, "rev-vdW-DF2": -1.01, "optB88-vdW": -1.08, "RPBE": -0.15}, "bonds_to_the_face": {"O–Ru": {"for_each_molecule": 3.0, "mean_Å": 2.13}}, "heights_Å": [4.5], "spacing_Å": 13.5, "hidden_share": 0.12, "widest_opening_Å": 10.4, "charge_e": -0.49, "dipole_e_Å": 0.45, "work_function_eV": 4.68}, {"molecules": 2, "per_nm2": 1.3, "bonds_to_the_face": {"O–Ru": {"for_each_molecule": 3.0, "mean_Å": 2.15}}, "heights_Å": [4.5, 4.6], "spacing_Å": 4.1, "hidden_share": 0.23, "widest_opening_Å": 8.2, "charge_e": -0.51, "dipole_e_Å": 0.75, "work_function_eV": 4.32}, {"molecules": 3, "per_nm2": 1.9, "bonds_to_the_face": {"O–Ru": {"for_each_molecule": 3.0, "mean_Å": 2.15}}, "heights_Å": [4.6, 4.6, 4.6], "spacing_Å": 4.3, "hidden_share": 0.35, "widest_opening_Å": 8.2, "charge_e": -0.52, "dipole_e_Å": 1.02, "work_function_eV": 3.99}, {"molecules": 4, "per_nm2": 2.5, "bonds_to_the_face": {"O–Ru": {"for_each_molecule": 3.0, "mean_Å": 2.16}}, "heights_Å": [4.4, 4.5, 4.5, 4.6], "spacing_Å": 4.4, "widest_opening_Å": 5.9, "charge_e": -0.53, "dipole_e_Å": 1.26, "work_function_eV": 3.72}, {"molecules": 6, "per_nm2": 3.8, "bonds_to_the_face": {"O–Ru": {"for_each_molecule": 3.0, "mean_Å": 2.17}}, "heights_Å": [4.4, 4.4, 4.5, 4.5, 4.5, 4.6], "spacing_Å": 4.4, "hidden_share": 0.69, "widest_opening_Å": 4.4, "charge_e": -0.55, "dipole_e_Å": 1.63, "work_function_eV": 3.26}, {"molecules": 7, "per_nm2": 4.4, "bonds_to_the_face": {"O–Ru": {"for_each_molecule": 3.0, "mean_Å": 2.17}}, "heights_Å": [4.4, 4.4, 4.5, 4.5, 4.6, 4.6, 4.6], "spacing_Å": 4.3, "hidden_share": 0.81, "widest_opening_Å": 1.7, "charge_e": -0.56, "dipole_e_Å": 1.79, "work_function_eV": 3.07}, {"molecules": 8, "per_nm2": 5.1, "bonds_to_the_face": {"O–Ru": {"for_each_molecule": 2.8, "mean_Å": 2.17}}, "heights_Å": [4.3, 4.4, 4.4, 4.5, 4.6, 4.6, 4.7, 4.9], "spacing_Å": 3.9, "hidden_share": 0.87, "widest_opening_Å": 1.5, "charge_e": -0.55, "dipole_e_Å": 1.69, "work_function_eV": 3.17}, {"molecules": 9, "per_nm2": 5.7, "is": "the full layer", "bonds_to_the_face": {"O–Ru": {"for_each_molecule": 2.6, "mean_Å": 2.17}}, "heights_Å": [4.4, 4.4, 4.5, 4.5, 4.5, 4.6, 4.7, 4.8, 4.9], "spacing_Å": 3.4, "hidden_share": 0.93, "widest_opening_Å": 1.1, "charge_e": -0.54, "dipole_e_Å": 1.61, "work_function_eV": 3.27}, {"molecules": 10, "per_nm2": 6.3, "is": "one more than the full layer", "bonds_to_the_face": {"O–Ru": {"for_each_molecule": 2.2, "mean_Å": 2.15}}, "heights_Å": [4.4, 4.4, 4.4, 4.4, 4.5, 4.5, 4.6, 4.6, 4.7, 4.8], "spacing_Å": 3.3, "hidden_share": 0.99, "widest_opening_Å": 0.3, "charge_e": -0.54, "dipole_e_Å": 1.51, "work_function_eV": 3.36}]}, "full_layer": {"criterion": "By our own criterion the layer is full once further molecules would each gain over 0.7 eV less than the first, on average. That is, roughly and within bounds of our own, how much more weakly a molecule could bind and still be taken up and stay at 200 °C.", "molecules": 9, "per_nm2": 5.7, "count_by_each_method_among_the_listed_coverages": {"r²SCAN+rVV10": 9, "rev-vdW-DF2": 9, "optB88-vdW": 9, "RPBE": 7}}, "values": [{"quantity": "the energy of adding the first molecule", "eV": {"r²SCAN+rVV10": -1.15, "rev-vdW-DF2": -1.01, "optB88-vdW": -1.08, "RPBE": -0.15}, "agreement": "The slab's 3 methods with dispersion agree on the sign, and span 0.14 eV, or 12% of r²SCAN+rVV10's value. RPBE, without dispersion, has the same sign as r²SCAN+rVV10."}, {"quantity": "the mean energy of adding a molecule, up to the full layer", "eV": {"r²SCAN+rVV10": -0.89, "rev-vdW-DF2": -0.74, "optB88-vdW": -0.84, "RPBE": 0.29}, "agreement": "The slab's 3 methods with dispersion agree on the sign, and span 0.15 eV, or 17% of r²SCAN+rVV10's value. RPBE, without dispersion, has the opposite sign to r²SCAN+rVV10."}], "notes": ["On a 3×3 mesh of k-points, r²SCAN+rVV10 moves the first molecule's energy by +0.03 eV (3%).", "On a 3×3 mesh of k-points, r²SCAN+rVV10 moves the full layer's mean energy by +0.01 eV (1%)."], "structure": {"about": "The full layer as r²SCAN+rVV10 relaxed it, in Å, without the hydrogens on carbon. The vacuum lies along +z.", "cell_in_the_plane": [[13.49, 0.0], [-6.74, 11.68]], "molecules": ["C 4.20 4.04 15.62; C 3.80 2.62 15.27; O 4.02 2.38 13.88", "C -2.40 10.79 15.71; C -2.59 9.36 15.28; O -2.69 9.31 13.86", "C 0.98 6.84 15.95; C -0.03 5.95 15.27; O -0.02 6.16 13.85", "C 7.30 1.35 15.70; C 7.93 0.04 15.28; O 8.06 0.00 13.86", "C 9.43 5.86 15.66; C 8.70 4.60 15.27; O 8.24 4.65 13.92", "C 6.07 7.05 15.68; C 6.66 8.37 15.26; O 6.73 8.48 13.84", "C -2.33 1.51 15.85; C -1.36 2.50 15.26; O -1.34 2.38 13.84", "C 0.97 0.06 16.62; C 0.88 -0.24 15.13; O 1.36 0.84 14.36", "C 3.45 9.29 16.56; C 3.23 9.22 15.06; O 4.06 10.10 14.37"], "atoms_of_the_face_that_they_are_bonded_to": "Ru 12.13 0.81 12.29; Ru 9.39 0.77 12.30; Ru 6.78 0.75 12.31; Ru 4.05 0.82 12.30; Ru 1.34 0.76 12.38; Ru 10.84 3.09 12.30; Ru 8.11 3.16 12.32; Ru 5.35 3.10 12.32; Ru 2.75 3.11 12.29; Ru -0.03 3.10 12.28; Ru 9.42 5.42 12.30; Ru 6.76 5.42 12.29; Ru 1.34 5.46 12.33; Ru -1.32 5.47 12.31; Ru 8.05 7.79 12.30; Ru 5.40 7.76 12.31; Ru 0.02 7.75 12.32; Ru -2.72 7.81 12.29; Ru 6.74 10.08 12.29; Ru 4.03 10.12 12.37; Ru 1.32 10.14 12.30; Ru -1.38 10.08 12.31; Ru -4.00 10.11 12.29"}, "run_times": ["search for a layer's packing with the learned potential PET-MAD and D3(BJ), 14 runs (108 to 212 atoms): 255 to 1,250 s each on 32 vCPUs (AMD EPYC).", "r²SCAN+rVV10 relaxation, with the learned potential PET-MAD choosing the steps, 3 runs (100 to 164 atoms): 81 to 583 s each on 16 vCPUs (AMD EPYC, Intel Xeon).", "r²SCAN+rVV10 single point, with a search for lower electronic states, 15 runs (100 to 204 atoms): 1,151 to 2,605 s each on 16 vCPUs (AMD EPYC, Intel Xeon).", "anneals by molecular dynamics, and relaxations with a learned potential, and not DFT, 12 runs (108 to 204 atoms): 156 to 216 s each on one shared H100.", "r²SCAN+rVV10 start of a relaxation, with the learned potential PET-MAD choosing the steps, 60 runs (108 to 204 atoms): 171 to 851 s each on 16 vCPUs (AMD EPYC, Intel Xeon).", "r²SCAN+rVV10 relaxation of a molecule in the DFT code, with the learned potential PET-MAD choosing the steps, 2 runs (2 to 9 atoms): 11 to 31 s each on 8 vCPUs (AMD EPYC).", "r²SCAN+rVV10 single point of a molecule in the DFT code, with a search for lower electronic states, 2 runs (2 to 9 atoms): 17 to 20 s each on 8 vCPUs (AMD EPYC).", "search for a layer's weakest molecule with the learned potential PET-MAD and D3(BJ) (172 atoms): 172 s on 16 vCPUs (AMD EPYC).", "rev-vdW-DF2 single point, with a search for lower electronic states, 11 runs (100 to 180 atoms): 670 to 1,407 s each on 16 vCPUs (AMD EPYC, Intel Xeon).", "optB88-vdW single point, with a search for lower electronic states, 11 runs (100 to 180 atoms): 640 to 1,199 s each on 16 vCPUs (AMD EPYC).", "RPBE single point, with a search for lower electronic states, 11 runs (100 to 180 atoms): 656 to 927 s each on 16 vCPUs (AMD EPYC, Intel Xeon).", "rev-vdW-DF2 single point of a molecule in the DFT code, with a search for lower electronic states, 2 runs (2 to 9 atoms): 14 to 18 s each on 8 vCPUs (AMD EPYC).", "optB88-vdW single point of a molecule in the DFT code, with a search for lower electronic states, 2 runs (2 to 9 atoms): 14 to 16 s each on 8 vCPUs (AMD EPYC).", "RPBE single point of a molecule in the DFT code, with a search for lower electronic states, 2 runs (2 to 9 atoms): 9 to 15 s each on 8 vCPUs (AMD EPYC).", "r²SCAN+rVV10 single point, with a search for lower electronic states, 3 runs (100 to 172 atoms): 842 to 1,230 s each on 32 vCPUs (AMD EPYC)."]}